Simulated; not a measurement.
{"formula": "TbMnO3", "space_group": "Pnma", "property": "orbital make-up of the electronic states", "method": {"name": "r²SCAN+U (U = 1.7 eV on Mn), with Löwdin's projections of the states", "program": "our DFT code", "known_error": "In our tests on eleven compounds of Cr to Ni, VASP's U, which acts on other orbitals than our DFT code's, gave the d states 1 to 9 points more of the valence edge, in one made the lowest empty state another band's, and moved the d states' centre up by up to 0.4 eV and the anion's p down by up to 0.6 in the five where those were compared, while another choice of orbitals often changes a share by 10 to 60% of itself."}, "notes": ["Our DFT code projects the states on free atoms' orbitals, made orthogonal by Löwdin's method, and our own script averages over energy, so counts and shares are approximate.", "A shell's centre is the mean energy of the middle 80% of its filled states, over all its element's atoms, and its marks are the means around their 10% and 90% points. Its count includes its share of the bonds, so a formally empty shell has one too.", "What a shell has below the lowest energy that is counted, as in the 2s bands of N, O and F, is left out, so its count can be short.", "Energies are from the valence-band top, and states are counted down to −12 eV. A shell may have gaps between its marks, so its centre is a mean and needn't be a level. Weight in a distant band can pull a mark far out, and the centre too.", "The U lowers the filled states of the shell that it acts on and raises the empty ones, so these figures depend on its size.", "The shares of the highest filled and the lowest empty state are means over any states that are degenerate with them. Those within 0.3 eV can differ, since a flatter band nearby can outweigh that state.", "The rest of the states lies in shells that aren't named, such as most elements' outer s, or in no orbital, as between the atoms. Most metals' empty p shells aren't projected on, so their neighbours' counts and shares take in part of that weight.", "The d shell of Tb is wide enough to take in part of the neighbours' states, so its weight in the filled states can be too high.", "The remaining notes are on the crystal's structure and ground state.", "Tb is calculated as trivalent, with its 4f electrons held in the core, so their moment and levels are left out. Its PAW file is pslibrary's, regenerated with an added f projector that was set by agreement with VASP.", "Tb's filled 4f level can really lie above the anions' bands, and narrow the gap greatly.", "In our tests on oxides, the gap in r²SCAN with a U missed measured ones by 0.5 eV on average, and was about as often too wide as too narrow.", "r²SCAN+U can choose the wrong magnetic order, or give one to a crystal that really has none."], "caution": "The crystal's structure or ground state is in some doubt; see the notes after the results.", "structure": {"cell": {"a": 5.844, "b": 7.405, "c": 5.286}, "sites": [["Tb", "4c", 0.0831, 0.25, 0.4817], ["Mn", "4a", 0, 0, 0], ["O", "4c", 0.4632, 0.25, 0.6119], ["O", "8d", 0.1743, 0.5534, 0.7029]], "relaxed_in": "r²SCAN+U (U = 1.7 eV on Mn)", "starting_structure": "a measured one from the Crystallography Open Database"}, "values": {"filled_shells": {"Tb 5d": {"electrons_per_atom": 1.2, "centre_eV": -4.35, "lower_mark_eV": -6.2, "upper_mark_eV": -2.5}, "Mn 3d": {"electrons_per_atom": 4.9, "centre_eV": -4.24, "lower_mark_eV": -6.3, "upper_mark_eV": -1.5}, "O 2p": {"electrons_per_atom": 5.0, "centre_eV": -3.81, "lower_mark_eV": -6.0, "upper_mark_eV": -2.0}}, "shares_within_0.3_eV_of_the_valence_band_top_percent": {"O 2p": 50, "Mn 3d": 42, "Tb 5d": 2, "the rest": 6}, "shares_within_0.3_eV_of_the_conduction_band_bottom_percent": {"Mn 3d": 57, "O 2p": 30, "Tb 5d": 3, "the rest": 10}, "shares_of_the_highest_filled_state_percent": {"O 2p": 50, "Mn 3d": 42, "Tb 5d": 1, "the rest": 7}, "shares_of_the_lowest_empty_state_percent": {"Mn 3d": 60, "O 2p": 26, "Tb 5d": 3, "the rest": 11}, "other_spins_edge_below_the_valence_band_top_eV": 1.71, "other_spins_edge_above_the_conduction_band_bottom_eV": 1.91, "top_and_bottom_have_opposite_spins": false}, "ground_state": {"method": "r²SCAN+U", "program": "our DFT code", "energy_above_hull_meV_per_atom": 0, "magnetic_order_without_4f_moments": "ferromagnetic"}, "notes_on_the_results": {"notes": ["The remaining notes are on the crystal's structure and ground state.", "The gap depends on the magnetic order: on the k-points of the final runs in r²SCAN+U, an order with opposed spins at +4.1 meV per Mn has a gap about 0.9 eV wider than the given order's.", "The electrons with a U may settle in several states, and this is the lowest that a search found in this cell."]}, "run_times": {"this_property": ["Our DFT code, r²SCAN+U single point with density of states (20 atoms, 120 k-points, 880-point k-mesh for the density of states, spin-polarised): 73 s on 16 vCPUs (AMD EPYC)."]}}